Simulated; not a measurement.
{"what": "Modifying a surface, as before an etch: O replaced by S, on bare α-MoO₃(010)", "coverage": "4 exchanges in the cell, which is 3.1 per nm², or 4/9 for each (1×1) cell of the unreconstructed face", "series": "The coverage changes, through 1, 2, 4, 7, 9 and 14 in the cell.", "method": "Plane-wave PAW DFT in our DFT code, with a smooth cutoff centred on 570 eV, a Γ-centred 2×2 mesh, a dipole correction, and Gaussian smearing of 0.02 eV, extrapolated to zero. Slabs and gases were relaxed in r²SCAN+rVV10. RPBE, rev-vdW-DF2 and HSE06 are single points on the r²SCAN+rVV10 structures and lattice, and of those only rev-vdW-DF2 has dispersion. The cell keeps the untreated lattice, so a modified layer can be strained. Energies have no zero-point, thermal or spin–orbit terms, and none is a barrier. Each slab's energy had a search for lower electronic states, spin-polarised ones included (a lighter one in HSE06). Each gas is the lowest of a few shapes, in each functional's own lowest spin, which needn't be the measured ground state.", "starting_surface": "Mo₁₈O₅₄, over 129.2 Å². The slab was cut from the bulk crystal, with one double layer of octahedra, of which the lower Mo and two in three of their O are held. The face's indices are those of the setting Pbnm. The slab is one sheet, which is too thin for a step that removes Mo.", "search": "Basin hopping with short anneals, on the learned potentials PET-MAD-XS and PET-MAD-S (1.6), which have no spin, tried 4,652 structures, with the added atoms on the surface, in its bonds and beneath it. The surface's own atoms could move, but none was added or lost beyond the exchange, which fixes only the net composition. A structure didn't count if a molecule had come off, if two like added atoms had bonded, if one lay among the held atoms, or if it stood over 6 Å above the starting top. DFT calculated 16 of them and relaxed 8, with PET-MAD-S choosing the optimiser's steps. The lowest in this cell needn't be the real surface's form, nor one that it can reach.", "known_errors": "This surface's values haven't been checked against measurements. On elemental metals, r²SCAN+rVV10 overbound 14 measured adatoms by a mean 12% of their bonds (0.41 eV), and RPBE erred by 5%. Against nine measured enthalpies of reactions among main-group gases, the bare electronic energies were off by a mean 2% (0.16 eV) in r²SCAN+rVV10, 8% in RPBE, 5% in rev-vdW-DF2 and 2% in HSE06. Against four of tungsten's fluorides, which also lack spin–orbit coupling, r²SCAN+rVV10 overbound by a mean 7% (0.9 eV). Removal energies haven't been checked against measurements, and aren't etch rates. They can jump by several eV between coverages, with how well the hole heals. Of about 1,600 whose remaining atoms another calculation also reached, a fifth were over 10% lower with the rest in its lowest known form. RPBE's removal energies can be far below the others'. In one test each on Si, TiN and HfO₂, relaxing the slabs in RPBE at its own volume raised them by 1, 5 and 19% (up to 0.65 eV), which closed under a fifth of that difference. A second search, twice as hard and from another seed, ended over 0.05 eV a cell above or below the first in 3 of 78 plain overlayers, and in 33 of 76 rebuilt layers. Those 33 differed by a median 3% of the mean reaction energy (0.04 eV), and four by over 10%. On the same structures and one k-point, VASP differed from our DFT code by a mean 0.7% in both 173 reaction energies (0.01 eV) and 100 removal energies (0.03 eV).", "lowest_structure_in_r²SCAN+rVV10": "The added atoms lie on the surface, and break none of its back bonds.", "reaction_energies_eV (negative is downhill)": [{"reaction": "O(surface) + H₂S(g) → S(surface) + H₂O(g)", "mean_from_the_starting_surface": {"r²SCAN+rVV10": -0.13, "RPBE": 0.06, "rev-vdW-DF2": -0.15, "HSE06": -0.06}, "methods_on_its_sign": "they disagree, though the two with dispersion agree", "mean_from_2_to_4_in_the_cell": {"r²SCAN+rVV10": -0.13, "RPBE": 0.07, "rev-vdW-DF2": -0.15, "HSE06": -0.06}}, {"reaction": "O(surface) + 1/2 S₂(g) → S(surface) + 1/2 O₂(g)", "mean_from_the_starting_surface": {"r²SCAN+rVV10": 1.54, "RPBE": 1.66, "rev-vdW-DF2": 1.51, "HSE06": 1.61}, "methods_on_its_sign": "they agree"}], "the_modified_layer": {"about": "All in r²SCAN+rVV10, as means over each group. For the surface's own atoms, two numbers are the values before and after the modification. Bonds are judged by distance. A back bond joins two of the starting surface's atoms, other than H and terminal groups, and counts as broken once it's 25% longer or another atom has gone into it. ICOHP (more negative for a stronger covalent bond, and not a bond energy) and the bond order ICOBI come from our DFT code's own, still provisional projection, and compare only between bonds of the same elements. Bader's charges are left out where their basins are in doubt. Löwdin's depend on the projection, and show only trends.", "added_atoms": [{"atoms": "4 S, bonded to 1 Mo", "height_over_those_Å": 2.1, "Bader_charge_e": -0.39, "Löwdin_charge_e": -0.1, "S–Mo": {"length_Å": 2.107, "ICOHP_eV": -7.85, "ICOBI": 2.0}}], "lowest_and_highest_added_atom_over_the_starting_top_Å": [0.43, 0.44], "mean_distance_to_the_nearest_like_added_atom_Å": {"S": 3.8}, "the_surface's_atoms": [{"atoms": "4 Mo, bonded to 1 S of the added atoms", "rise_Å": 0.0, "Bader_charge_e": [2.8, 2.47], "change_of_Löwdin_charge_e": -0.29, "back_bonds_an_atom": {"before": 4.0, "kept": 4.0, "new": {"O": 0.2}}, "kept_back_bonds": {"to": "O", "length_Å": [1.952, 1.95], "ICOHP_eV": [-5.58, -5.67], "ICOBI": [0.773, 0.786]}}], "broken_back_bonds_in_the_cell": 0}, "levels_eV": {"about": "The edges are the highest filled and lowest empty levels on the mesh, from the vacuum over the top face. The whole slab's are often states of its untreated back, so the upper half's take only levels with a third or more of their weight above about the starting slab's middle, and can jump by 1 eV or more as a level crosses that share. They are a thin slab's, which may be surface states, and aren't the bulk's ionisation energy or electron affinity.", "edges": {"r²SCAN+rVV10": {"before": {"whole_slab": [-8.9, -6.58], "upper_half": [-8.9, -6.58]}, "after": {"whole_slab": [-7.8, -5.96], "upper_half": [-7.8, -5.89]}}, "HSE06": {"before": {"whole_slab": [-9.62, -6.35], "upper_half": [-9.62, -6.35]}, "after": {"whole_slab": [-8.24, -5.63], "upper_half": [-8.24, -5.58]}}}, "rise_of_the_vacuum_level_over_the_held_atoms'_potential": {"r²SCAN+rVV10": -0.61, "RPBE": -0.56, "rev-vdW-DF2": -0.63, "HSE06": -0.7}}, "other_structures": {"others_that_r²SCAN+rVV10_relaxed_to_within_0.01_to_0.2_eV_a_cell": 3, "some_with_other_sites_or_bonds (which needn't be the next lowest)": [{"r²SCAN+rVV10_energy_above_this_one_eV_a_cell": 0.23, "added_atoms": "4 S bonded to 1 Mo. Broken bonds of the surface's own: 1."}]}, "structure": {"about": "Relaxed in r²SCAN+rVV10, in Cartesian Å, and without its 36 deepest atoms.", "cell": [[11.036, 0.0, 0.0], [0.0, 11.71, 0.0], [0.0, 0.0, 26.0]], "added": ["S 8.27 7.91 8.66", "S 8.27 0.11 8.66", "S 4.59 4.01 8.66", "S 8.28 4.00 8.66"], "others": ["O 0.90 7.94 8.22", "O 4.61 0.19 8.22", "O 0.90 0.13 8.22", "O 0.91 4.03 8.22", "O 4.61 7.89 8.21", "Mo 4.59 4.20 6.57", "Mo 8.27 8.10 6.56", "Mo 8.27 0.29 6.56", "Mo 0.91 8.10 6.56", "Mo 0.91 0.30 6.56", "Mo 4.60 8.10 6.56", "Mo 8.27 4.20 6.56", "Mo 4.60 0.31 6.56", "Mo 0.91 4.21 6.55", "O 4.59 9.84 6.38", "O 8.27 9.83 6.36", "O 8.27 5.93 6.36", "O 8.28 2.02 6.35", "O 0.92 9.84 6.34", "O 0.91 5.94 6.34", "O 0.91 2.03 6.34", "O 4.59 5.93 6.32", "O 4.59 2.04 6.31", "O 6.43 3.89 6.07", "O 2.75 11.71 6.03", "O 2.75 3.90 6.03", "O 10.11 7.80 6.03", "O 6.43 11.71 6.03", "O 2.75 7.81 6.03", "O 10.11 11.70 6.03", "O 6.43 7.80 6.02", "O 10.11 3.90 6.02"]}, "beyond_DFT": {"method": "The RPA is exact exchange and the random-phase approximation's correlation on PBEsol's orbitals, in our DFT code, as single points without spin on the r²SCAN+rVV10 structures, and rSE adds renormalised single excitations. The slabs have one shifted k-point, or 2×2 where that needed a large correction, and 10 Å or more of vacuum, and the response a cutoff of 200 eV, with our DFT code's own corrections for the mesh and that cutoff. A 2×2 mesh moved three such energies by at most 2%, and six with large corrections by 1 to 22% (about 0.02 eV at most). 400 eV moved three on Si(100) by about 1%. These values haven't been checked against measurements.", "k_mesh": "1×1", "reaction": "O(surface) + H₂S(g) → S(surface) + H₂O(g)", "mean_from_the_starting_surface_eV": {"RPA": -0.22, "RPA+rSE": -0.01}, "doubts": ["rSE may overbind on a metal with an empty d shell: against 13 measured adsorptions on TiO₂ it did so by a mean 29% (0.23 eV), where the plain RPA erred by 8%."]}, "run_times": ["r²SCAN+rVV10 relaxation of the starting surface in our DFT code, with other functionals' single points (72 atoms): 564 s on 16 vCPUs (AMD EPYC).", "r²SCAN+rVV10 relaxations of a gas in our DFT code, with other functionals' single points, 4 runs (2 to 3 atoms): 143 to 800 s each on 8 vCPUs (AMD EPYC).", "relaxations with the treatment undone, on the learned potential PET-MAD-S (1.6): 97 s on 16 vCPUs (AMD EPYC).", "HSE06 single points in our DFT code, from r²SCAN+rVV10's states (72 atoms): 723 s on 32 vCPUs (AMD EPYC 9755).", "basin hopping on the learned potentials PET-MAD-XS and PET-MAD-S (1.6), 2 runs (72 atoms): 676 to 735 s each on 16 vCPUs (Intel Xeon).", "r²SCAN+rVV10 relaxations of a coverage's candidates in our DFT code, with other functionals' single points (72 atoms): 2,254 s on 16 vCPUs (AMD EPYC).", "HSE06 single points in our DFT code, from r²SCAN+rVV10's states (72 atoms): 44 s on one H100.", "the RPA on PBEsol's orbitals, in our DFT code, 4 runs (3 to 72 atoms): 13 to 48 s each on one H100."]}